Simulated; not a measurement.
{"formula": "Ca(NH2)2", "space_group": "P2_1/c", "property": "large polarons", "method": {"name": "r²SCAN, by Fröhlich's model and Feynman's solution of it, from the band masses, the Born charges and the vibrations at Γ", "program": "dft", "known_error": "In our tests on six simple semiconductors and halides, the electrons' coupling lay within 20% of the value that follows from measurements in five (listed by Devreese, arXiv:cond-mat/0004497) and was half of it in CuCl (whose measured phonon we took from memory), and holes, edges of d or f bands and compounds of Pb, Bi or Po weren't tested."}, "notes": ["Masses are in electron masses, at the polar phonons' energy from each band edge, and α is the Fröhlich coupling. The model leaves out short-range forces, which can trap a carrier whatever its α.", "Here k is in the reciprocal vectors of the cell that is given.", "The remaining notes are on the crystal's structure and ground state.", "The gap in r²SCAN is typically 20 to 30% too narrow, by our tests."], "caution": "Some of these results are doubtful; see the notes after them.", "values": {"electron_frohlich_coupling": 2.44, "electron_polaron_binding_meV": 141, "electron_polaron_mass_m_e": 0.78, "hole_frohlich_coupling": 5.02, "hole_polaron_binding_meV": 302, "hole_polaron_mass_m_e": null, "mean_longitudinal_polar_phonon_meV": 56}, "structure": {"cell": {"a": 6.344, "b": 7.196, "c": 6.263, "beta": 110.01}, "sites": [["Ca", "4e", 0.2501, 0.122, 0.0024], ["N", "4e", 0.0045, 0.643, 0.2778], ["N", "4e", 0.4729, 0.1144, 0.7512], ["H", "4e", 0.0396, 0.5922, 0.1415], ["H", "4e", 0.1266, 0.7407, 0.3429], ["H", "4e", 0.3909, 0.6838, 0.7603], ["H", "4e", 0.4279, 0.0275, 0.6139]], "relaxed_in": "r²SCAN", "starting_structure": "a calculated one from the Materials Project"}, "ground_state": {"method": "r²SCAN", "program": "dft", "energy_above_hull_meV_per_atom": 0, "magnetic_order": "none"}, "notes_on_the_results": {"notes": ["ε∞ is 2.83 and ε₀ is 8.05, and 1/ε∞ − 1/ε₀, as a mean over directions, is 0.226. The longitudinal polar modes that screen most lie between 50 and 80 meV.", "Electrons, at Γ: the conductivity mass is 0.48, and α uses ⟨√m⟩² = 0.47. Summed over the polar modes, α is 2.44, and with a mean phonon of 56 meV the length √(ħ/2mω) is 12.0 Å. The polaron is bound by 141 meV, and its mass is 0.78.", "Holes, at the zone-boundary point k = (0.5, 0, −0.5): the conductivity mass is 1.7, and α uses ⟨√m⟩² = 2.0, over 2 bands. Summed over the polar modes, α is 5.02, and with a mean phonon of 56 meV the length √(ħ/2mω) is 5.8 Å. The polaron is bound by 302 meV, and its mass is 7.4. The bands' mixing, which is left out, would make the polaron heavier. By direction and band, the masses run from about 0.60 to 8.5 or more, so one mass stands for them only roughly. So heavy a carrier, with so short a length, may really be a small polaron, which this model doesn't describe. The conductivity mass and the polaron's mass are unsure, since they depend on how the band is interpolated and averaged between the calculated directions. The band is no ellipsoid, and by a rough estimate its warping could change the polaron's mass by over a fifth. So the polaron's mass counts as no value.", "Each band within 0.12 eV of an edge is calculated out to 0.4 Å⁻¹ from it, and interpolated smoothly between the calculated directions. The conductivity mass is from the carriers' mean squared speed in those bands, by Boltzmann's weights. Their kT is set to two fifths of the phonons' energy, so that a parabolic band's current would be carried at that energy.", "For the coupling and the range of masses, a band is taken as a parabola in each direction, which understates α and the polaron's mass where it flattens further out. Where it doesn't reach the phonons' energy, the parabola is fitted where it comes nearest to that, and is rough. In the coupling, a split-off band counts by its Boltzmann factor at 300 K, or is left out if it's over 0.04 eV away and flat in some direction. A polaron's mass is the conductivity mass times the factor that Feynman's whole solution gives for the ellipsoid that best fits its band.", "The lowest vibration at Γ, at 58 cm⁻¹, is too near zero to tell whether the crystal would distort."]}, "run_times": {"this_property": ["r²SCAN DFPT Γ-point phonons, permittivity and Born charges with their ground state (28 atoms, 40 k-points, further k-points of its own for the field's response): 39 s on 16 vCPUs (AMD EPYC).", "r²SCAN single point with band energies, 2 runs (28 atoms, 40 k-points, bands at 105 k-points): 11 to 12 s each on 16 vCPUs (AMD EPYC).", "Together these used 17 vCPU-minutes."]}}